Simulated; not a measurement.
{"material": "amorphous SiO₂/largely crystalline HfO₂ with an oxide layer of 75% Ta and 25% P", "family": "dipole layers between amorphous silica and largely crystalline hafnia", "design": {"dopant": "Ta", "codopant": "P", "share": 25}, "added_cations_1e14_per_cm2": {"P": 1.81, "Ta": 5.44}, "method": "Learned potentials made this structure. NEP89 quenched the two films, and PET-MAD relaxed them, and then, with every mass set to 25 u, melted the middle of the stack at 5000 K, held it at 3200 K for 4.5 ps, cooled it to 1400 K in 9 ps and then to 100 K, and relaxed it. r²SCAN at 500 eV (PAW, Γ point, dipole correction) then relaxed it for up to 12 steps, towards 0.12 eV/Å. Atoms tagged 0 stayed where the potentials put them, and those tagged 2 moved as one body. The undoped stacks' and crystalline oxides' values were calculated beforehand in the DFT code, with the same PAW files. A threshold shift is the vacuum step of a blank, which is the same stack with a layer of HfO₂, less this stack's. In trials with P alone, no chain of bonds joined the silica to the hafnia in 3 of 16 cells. The shift of such a cell is that of two separate faces with the oxide between them, and not of a bonded gate stack.", "check_against_measurements": "This method missed its check: for six elements, differences between mean shifts were 0.32 V off, where 0.25 was allowed and predicting no change gives 0.44. That supports a large change's direction, and not its size. The other quantities are unchecked.", "limits": "There is no silicon channel, gate metal or fixed charge, and the layer was put at the interface by hand. The potentials have no explicit long-range electrostatics. PET-MAD's energies favour large dipoles more than r²SCAN's do, so it probably exaggerates differences between layers. The slab's free faces can set its gap. The melt's height is fixed by an assumed volume for each oxide, which the added thickness mostly repeats.", "note": "This is one small glass. Its step scatters from glass to glass by 0.6 to 1.2 V, depending on the layer, so only the mean of many is a prediction. A state's shares are as the DFT code divides it among the atoms, and another division would give other shares.", "zero_of_the_shifts": "The blank only adds HfO₂ to HfO₂, which should shift nothing, yet its vacuum step lies 0.26 ± 0.05 V from that of the stack with no layer, for an unknown cause. So the zero of these shifts is unsure by about that much, and those from the blank were mostly more negative than the measured ones. This layer's mean shift is negative from the blank and positive from the stack with no layer, so the calculation doesn't show which way it moves a threshold.", "threshold_shift_of_all_cells_V": {"mean": -0.209, "standard_error": 0.077, "cells": 125, "mean_from_the_stack_with_no_layer": 0.042}, "r2SCAN": {"vacuum_step_hafnia_less_silica_eV": -2.527, "slab_gap_eV": 3.847, "highest_filled_state_shares": {"O": 0.96, "Si": 0.03, "Hf": 0.0, "Ta": 0.0, "P": 0.0}, "lowest_empty_state_shares": {"O": 0.34, "Si": 0.0, "Hf": 0.04, "Ta": 0.61, "P": 0.01}, "threshold_shift_V": 1.76, "largest_force_left_eV_per_angstrom": 0.095, "dopants": {"P": {"effective_coordination_number": 3.92, "oxygen_bond_angstrom": 1.533, "share_of_its_oxygens_on_Si": 0.0, "share_of_its_oxygens_on_Hf": 0.62}, "Ta": {"effective_coordination_number": 4.86, "oxygen_bond_angstrom": 1.921, "share_of_its_oxygens_on_Si": 0.29, "share_of_its_oxygens_on_Hf": 0.5}}, "Si_O_Si_bridges": 44, "oxygens_on_one_Si": 8, "O_O_bonds": 0}, "structure_from_the_learned_potentials": {"cell_angstrom": [10.5, 10.5, 30.0], "elements": "O Si Si O O Si Si O O Si O O O O O O Si Si O O O O O Si O O O O O Si O O Si Si Si O O O O O Si O Si O O Si O Si O O O O O O Si Si Si O Si O Si O O O O O Si Si Si O O O O O Hf O O O O O Hf O Hf O Hf O O O O Hf O O O O O Hf O Hf Hf O Hf O O Hf Hf O O O O Hf O O Hf O O Hf Hf O Hf Hf O Hf Hf O O O Hf O O O O Hf O Hf O O Hf Hf O O O O O O Ta O O O O O Ta O O O O O O O Ta P O O Ta O Ta O O P O O Ta O", "tags": "1000100101101101111100110000111110100111001011001001100111001011001001112222122121212212112222211222212112121122122112121111112121122112221111111111111111111111111111111111", "positions_angstrom": [[1.691, 4.872, 10.032], [0.858, 0.258, 6.583], [0.683, 7.931, 6.235], [0.767, 7.976, 7.865], [7.355, 3.993, 12.966], [5.648, 7.048, 6.49], [1.409, 3.101, 6.648], [4.841, 4.368, 12.353], [6.904, 7.275, 5.437], [2.23, 1.553, 12.26], [10.353, 8.762, 11.995], [8.52, 2.298, 8.11], [3.673, 0.983, 12.561], [5.92, 10.239, 12.097], [2.857, 6.079, 7.955], [1.268, 0.263, 12.178], [3.433, 7.821, 13.708], [5.854, 3.635, 13.395], [8.187, 7.907, 11.043], [1.854, 8.966, 10.224], [10.346, 3.455, 6.39], [1.143, 9.414, 5.701], [1.757, 2.547, 13.443], [9.198, 9.135, 10.944], [4.306, 6.373, 5.834], [8.108, 4.556, 6.889], [7.948, 8.412, 7.522], [8.141, 2.042, 5.637], [8.31, 10.444, 11.214], [7.67, 2.62, 9.491], [8.967, 5.428, 11.62], [2.565, 7.162, 14.89], [4.926, 5.9, 11.762], [8.178, 8.204, 5.901], [6.75, 0.046, 10.751], [1.36, 10.481, 8.106], [1.685, 6.778, 5.707], [2.091, 2.271, 10.807], [6.384, 9.488, 9.536], [2.369, 8.291, 12.601], [8.206, 0.493, 6.191], [6.148, 6.028, 7.638], [8.691, 3.897, 12.07], [6.993, 0.261, 7.286], [0.89, 4.85, 14.384], [1.391, 9.209, 11.778], [1.627, 2.932, 8.235], [8.802, 3.104, 6.714], [9.892, 9.381, 9.511], [5.395, 8.51, 7.219], [6.852, 3.969, 9.14], [8.639, 2.967, 10.743], [3.958, 6.287, 10.504], [9.749, 0.4, 6.705], [2.838, 5.842, 6.361], [2.238, 3.349, 9.656], [7.954, 6.362, 10.776], [6.422, 6.115, 11.212], [6.639, 9.308, 7.954], [1.596, 1.596, 6.015], [0.499, 3.314, 14.073], [2.412, 4.269, 6.075], [4.503, 6.82, 13.009], [6.628, 1.5, 10.02], [9.667, 7.594, 5.712], [8.064, 9.692, 5.196], [3.127, 5.446, 9.423], [0.899, 9.18, 8.956], [7.376, 5.182, 8.206], [8.258, 6.091, 9.197], [9.83, 3.268, 12.99], [3.756, 3.915, 9.315], [4.63, 6.588, 22.992], [4.3, 8.338, 24.803], [3.151, 10.088, 24.378], [7.108, 4.838, 24.757], [3.214, 4.824, 21.262], [9.553, 8.341, 24.801], [7.151, 10.092, 22.798], [1.246, 1.309, 21.092], [0.487, 1.338, 23.271], [2.292, 5.402, 16.668], [5.744, 4.838, 23.279], [8.462, 4.778, 20.339], [3.154, 3.088, 24.375], [1.856, 4.844, 24.754], [6.076, 4.77, 21.217], [7.157, 6.582, 22.796], [5.974, 1.428, 21.058], [7.535, 10.307, 20.618], [4.627, 3.088, 22.984], [4.626, 10.091, 22.993], [9.878, 6.592, 22.988], [1.855, 1.338, 24.744], [9.552, 4.844, 24.804], [4.953, 1.331, 19.123], [6.244, 8.463, 20.863], [8.407, 6.589, 24.381], [5.742, 1.341, 23.282], [9.55, 1.334, 24.799], [8.406, 3.09, 24.386], [7.131, 2.3, 16.542], [1.902, 3.092, 22.791], [4.562, 4.588, 19.825], [7.427, 3.04, 20.69], [7.157, 3.089, 22.799], [5.562, 4.168, 14.948], [9.878, 3.092, 22.995], [6.65, 0.156, 18.717], [2.092, 9.922, 20.674], [9.872, 10.089, 22.982], [7.111, 8.338, 24.749], [9.926, 5.038, 18.845], [1.902, 10.086, 22.79], [1.906, 6.588, 22.791], [1.842, 3.192, 20.672], [1.867, 6.537, 20.726], [4.296, 1.343, 24.803], [7.177, 6.492, 20.606], [3.154, 6.588, 24.379], [6.109, 3.214, 19.045], [7.598, 0.314, 16.649], [4.764, 8.448, 19.223], [8.317, 6.766, 18.853], [4.438, 2.414, 17.159], [5.793, 2.068, 13.568], [0.493, 4.843, 23.276], [5.963, 8.172, 17.534], [1.859, 8.34, 24.748], [3.588, 2.721, 19.768], [3.259, 7.963, 20.429], [8.405, 10.088, 24.38], [7.108, 1.343, 24.758], [10.221, 8.596, 18.661], [0.493, 6.802, 19.19], [4.298, 4.834, 24.798], [0.491, 8.342, 23.273], [5.74, 8.34, 23.279], [8.914, 9.08, 20.1], [4.045, 10.273, 20.064], [0.601, 4.84, 21.067], [8.597, 1.501, 20.649], [2.006, 1.681, 17.06], [0.861, 8.34, 21.233], [0.038, 2.326, 17.338], [7.023, 5.245, 17.006], [8.916, 10.307, 15.094], [3.954, 0.166, 17.614], [2.782, 5.517, 19.068], [3.613, 1.041, 15.195], [7.374, 7.113, 17.171], [0.371, 8.282, 16.595], [0.839, 3.412, 18.878], [9.537, 0.822, 17.559], [9.146, 3.488, 17.826], [4.533, 4.993, 17.621], [3.566, 7.41, 17.709], [8.531, 8.861, 17.284], [5.976, 3.707, 16.695], [3.426, 1.264, 16.659], [4.274, 9.102, 14.16], [7.85, 7.424, 15.366], [9.407, 8.567, 15.392], [6.227, 0.016, 15.31], [5.05, 0.294, 13.746], [5.514, 6.467, 19.53], [10.336, 7.377, 14.271], [3.282, 5.933, 17.651], [10.164, 5.764, 16.87], [1.166, 9.832, 18.974], [0.906, 6.343, 15.502], [0.01, 2.677, 15.49]]}, "structure_after_r2SCAN": {"cell_angstrom": [10.5, 10.5, 30.0], "elements": "O Si Si O O Si Si O O Si O O O O O O Si Si O O O O O Si O O O O O Si O O Si Si Si O O O O O Si O Si O O Si O Si O O O O O O Si Si Si O Si O Si O O O O O Si Si Si O O O O O Hf O O O O O Hf O Hf O Hf O O O O Hf O O O O O Hf O Hf Hf O Hf O O Hf Hf O O O O Hf O O Hf O O Hf Hf O Hf Hf O Hf Hf O O O Hf O O O O Hf O Hf O O Hf Hf O O O O O O Ta O O O O O Ta O O O O O O O Ta P O O Ta O Ta O O P O O Ta O", "tags": "1000100101101101111100110000111110100111001011001001100111001011001001112222122121212212112222211222212112121122122112121111112121122112221111111111111111111111111111111111", "positions_angstrom": [[1.935, 4.785, 10.098], [0.858, 0.258, 6.583], [0.683, 7.931, 6.235], [0.767, 7.976, 7.865], [7.592, 4.077, 12.953], [5.648, 7.048, 6.49], [1.409, 3.101, 6.648], [5.032, 4.438, 12.322], [6.904, 7.275, 5.437], [2.471, 1.544, 12.17], [10.482, 8.869, 12.048], [8.52, 2.298, 8.11], [3.842, 0.875, 12.576], [6.072, 10.171, 12.076], [2.857, 6.079, 7.955], [1.395, 0.353, 12.06], [3.748, 7.942, 13.578], [6.08, 3.69, 13.315], [8.357, 7.896, 11.054], [1.893, 8.925, 10.194], [10.346, 3.455, 6.39], [1.143, 9.414, 5.701], [2.017, 2.588, 13.313], [9.303, 9.17, 10.99], [4.306, 6.373, 5.834], [8.108, 4.556, 6.889], [7.948, 8.412, 7.522], [8.141, 2.042, 5.637], [8.408, 10.469, 11.246], [7.713, 2.646, 9.497], [9.214, 5.444, 11.536], [2.967, 7.148, 14.726], [5.143, 5.927, 11.646], [8.178, 8.204, 5.901], [6.867, 0.043, 10.728], [1.36, 10.481, 8.106], [1.685, 6.778, 5.707], [2.486, 2.192, 10.692], [6.468, 9.477, 9.548], [2.603, 8.514, 12.603], [8.206, 0.493, 6.191], [6.148, 6.028, 7.638], [8.901, 3.934, 12.025], [6.993, 0.261, 7.286], [1.242, 4.896, 14.23], [1.526, 9.282, 11.743], [1.627, 2.932, 8.235], [8.802, 3.104, 6.714], [9.924, 9.405, 9.534], [5.395, 8.51, 7.219], [6.852, 3.969, 9.14], [8.729, 2.991, 10.721], [4.184, 6.243, 10.374], [9.749, 0.4, 6.705], [2.838, 5.842, 6.361], [2.437, 3.299, 9.563], [8.163, 6.36, 10.712], [6.647, 6.066, 11.138], [6.639, 9.308, 7.954], [1.596, 1.596, 6.015], [0.787, 3.368, 13.966], [2.412, 4.269, 6.075], [4.774, 6.984, 12.791], [6.703, 1.508, 10.05], [9.667, 7.594, 5.712], [8.064, 9.692, 5.196], [3.281, 5.404, 9.356], [0.899, 9.18, 8.956], [7.376, 5.182, 8.206], [8.36, 6.07, 9.128], [10.052, 3.318, 12.957], [3.899, 3.894, 9.084], [5.273, 6.94, 22.777], [4.942, 8.689, 24.588], [3.794, 10.44, 24.162], [7.751, 5.19, 24.541], [3.816, 5.2, 21.083], [10.196, 8.692, 24.585], [7.794, 10.443, 22.582], [1.8, 1.654, 20.884], [1.13, 1.69, 23.055], [2.69, 5.553, 16.572], [6.387, 5.189, 23.063], [9.062, 5.128, 20.224], [3.797, 3.439, 24.159], [2.499, 5.195, 24.538], [6.676, 5.125, 20.986], [7.8, 6.934, 22.58], [6.584, 1.772, 20.859], [8.106, 10.58, 20.411], [5.27, 3.44, 22.768], [5.268, 10.442, 22.777], [10.521, 6.943, 22.772], [2.498, 1.69, 24.528], [10.195, 5.195, 24.588], [5.501, 1.611, 19.035], [6.759, 8.795, 20.689], [9.05, 6.94, 24.165], [6.385, 1.692, 23.066], [10.193, 1.686, 24.583], [9.048, 3.441, 24.17], [7.623, 2.463, 16.362], [2.545, 3.444, 22.575], [5.137, 4.946, 19.643], [8.053, 3.375, 20.434], [7.8, 3.44, 22.583], [5.826, 4.183, 14.877], [10.521, 3.444, 22.779], [7.119, 0.338, 18.552], [2.622, 10.255, 20.447], [10.514, 10.44, 22.767], [7.754, 8.689, 24.533], [10.467, 5.3, 18.697], [2.545, 10.437, 22.574], [2.549, 6.939, 22.575], [2.434, 3.528, 20.463], [2.427, 6.883, 20.504], [4.939, 1.694, 24.587], [7.733, 6.887, 20.364], [3.797, 6.939, 24.163], [6.667, 3.523, 18.822], [8.06, 0.473, 16.428], [5.268, 8.82, 18.884], [8.808, 6.968, 18.585], [4.926, 2.505, 17.09], [5.994, 2.118, 13.365], [1.136, 5.194, 23.06], [6.474, 8.42, 17.238], [2.501, 8.692, 24.532], [4.189, 3.052, 19.647], [3.767, 8.31, 20.059], [9.048, 10.439, 24.164], [7.751, 1.694, 24.542], [10.729, 8.883, 18.409], [1.003, 7.107, 18.99], [4.941, 5.186, 24.582], [1.134, 8.693, 23.057], [6.383, 8.691, 23.063], [9.381, 9.222, 19.9], [4.586, 10.621, 19.999], [1.201, 5.175, 20.865], [9.158, 1.78, 20.414], [2.48, 1.801, 17.073], [1.438, 8.671, 21.033], [0.488, 2.47, 17.298], [7.489, 5.43, 16.707], [9.401, 10.526, 14.902], [4.448, 0.252, 17.569], [3.311, 5.808, 18.903], [3.993, 1.127, 15.179], [7.851, 7.296, 16.917], [0.855, 8.458, 16.385], [1.388, 3.686, 18.698], [10.016, 0.94, 17.503], [9.598, 3.613, 17.898], [4.996, 5.19, 17.434], [4.069, 7.612, 17.418], [9.023, 9.052, 17.038], [6.46, 3.861, 16.59], [3.882, 1.367, 16.642], [4.596, 9.137, 14.206], [8.353, 7.634, 15.129], [9.908, 8.768, 15.169], [6.636, 0.153, 15.181], [5.322, 0.335, 13.699], [6.067, 6.827, 19.28], [10.785, 7.455, 14.114], [3.752, 6.144, 17.444], [10.56, 5.915, 16.715], [1.661, 10.121, 18.768], [1.308, 6.401, 15.317], [0.4, 2.785, 15.449]]}, "run_times": ["melt and quench of 2 cells with the learned potential PET-MAD, 64 runs (172 atoms): 3,131 to 8,071 s each on 4 vCPUs (AMD EPYC).", "r²SCAN relaxation, 128 runs (172 atoms): 114 to 1,486 s each on 16 vCPUs (AMD EPYC, Intel Xeon).", "HSE06 single point, 4 runs (172 atoms): 612 to 1,026 s each on 16 vCPUs (AMD EPYC, Intel Xeon)."]}